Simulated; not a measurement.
{"material": "amorphous Al₂O₃", "defect": "Mo in place of Al", "method": "These results are calculated by density functional theory, in the hybrid HSE06 unless a key names another functional. The film is modelled by 6 periodic cells, with no surface, which were chosen from 8 for a low energy and a wide gap. First the learned potential PET-MAD-S 1.6 quenched them from the melt at about 60 K/ps, with springs to keep hot anions from pairing. r²SCAN then aged each by keeping whichever of over 100 local disturbances lowered it, and r²SCAN+rVV10 relaxed it to zero stress. Plain r²SCAN then relaxed its atoms once more. Each site is a random Al atom of a cell. The film only relaxes about the defect, and isn't melted or annealed with it, so an impurity that was there during growth may be bonded otherwise. Our plane-wave PAW DFT code relaxed each charge at fixed volume and spin, first in r²SCAN (500 eV) from distorted starts and from the neighbouring charges' structures, and then in HSE06 (450 eV) from the best of those, at the k-point (¼, ¼, ¼), with Γ too for the band edges. Spin–orbit coupling and zero-point motion are left out. Charged cells have Kumagai and Oba's correction, and vertical levels that of Gake et al., both in our own code, with the film's dielectric constants from perturbation theory in r²SCAN, at Γ in one to three of its cells.", "known_error": "In our tests, mostly on vacancies, H and main-group guests in oxides and nitrides, a site's thermodynamic level in HSE06 moved by 0.05 eV in VASP at the same structures (root mean square), by 0.2 in a cell four times as large, and by 0.2 with 60% more starts, which moved a mean of six sites by 0.1. Most hardly moved, and a few by 1 eV or more. Those starts moved HSE06's vertical levels by 0.4 eV, and formation energies in both HSE06 and r²SCAN by 0.2, apart from two sites in Si₃N₄. Where we compared them, HSE06's gaps of such cells lay from about 1.5 eV under measured ones (SiO₂ and AlN) to about 1 over (Nb₂O₅), so whether a level near an edge is in a real film's gap isn't settled.", "check_against_measurements": "In HSE06, eleven vertical levels in amorphous oxides were 0.9 eV from measured absorption, photoemission and detrapping energies (root mean square), which misses our bar of 0.6, though an absorption also has the attraction that these leave out. The error in a change was 1.2 eV, against 2.1 for predicting none. HSE06's thermodynamic levels in two silicate glasses failed against redox potentials in melts: under 80% of pairs were in order, and changes were worse than predicting none. A melt compensates each charge and these cells don't, and the errors follow the defect's charge, by about 1 eV for each unit.", "definitions": "A level is the Fermi level at which two relaxed charges are equal in energy, whatever barrier lies between them. A vertical level keeps the atoms of its first charge, and has no attraction between electron and hole. Each method's edges are its own highest filled and lowest empty levels of the same cell with nothing added. They can be tail states, and they and the film's own traps can lie on the miscoordinated atoms that a fast quench leaves. U is the level at which a charge gains an electron less that at which it loses one. It is given only at sites where every carrier is on or beside the defect, and the spin on the Mo changes in both steps with no bond between anions made or broken, so its mean needn't be the difference of the mean levels. A carrier counts as spread if under about half of it lies in a sphere of 15 atoms' volume. So small a cell can't hold a shallow, hydrogen-like state. A state with no unpaired electron is spin-restricted. Each method has its own state of each charge, which is the lowest that it found, except that one with a spread carrier has to be 0.7 eV lower to count, and one with a carrier trapped elsewhere 0.5 eV. Charges that weren't tried can be lower, as the film itself can trap further carriers. A bond is any contact within 0.45 Å of the covalent radii's sum that no third atom bridges at over 80°. Formation energies have the Fermi level at the method's own valence edge, and exchange atoms with bcc Mo and fcc Al. They leave out what the glass itself gained, where undoing the defect shows a gain. If the Mo held all the change, its formal valence would be the charge plus 3.", "charges_tried": ["+3", "+2", "+1", "0", "−1"], "sites": 6, "levels": [{"charges": "+3/+2", "above_valence_edge_in_hse06_ev": {"mean": 0.93, "standard_deviation": 0.28, "sites": 6}, "below_conduction_edge_in_hse06_ev": {"mean": 4.53, "standard_deviation": 0.31, "sites": 6}, "above_valence_edge_by_site_in_hse06_ev": [0.87, 0.83, 0.91, 1.43, 0.59, 0.94], "above_valence_edge_in_r2scan_ev": {"mean": 0.3, "standard_deviation": 0.28, "sites": 6}}, {"charges": "+2/+1", "above_valence_edge_in_hse06_ev": {"mean": 2.35, "standard_deviation": 0.24, "sites": 6}, "below_conduction_edge_in_hse06_ev": {"mean": 3.11, "standard_deviation": 0.29, "sites": 6}, "above_valence_edge_by_site_in_hse06_ev": [2.2, 2.22, 2.53, 2.64, 2.01, 2.49], "above_valence_edge_in_r2scan_ev": {"mean": 1.66, "standard_deviation": 0.25, "sites": 6}}, {"charges": "+1/0", "above_valence_edge_in_hse06_ev": {"mean": 3.28, "standard_deviation": 0.28, "sites": 6}, "below_conduction_edge_in_hse06_ev": {"mean": 2.18, "standard_deviation": 0.2, "sites": 6}, "above_valence_edge_by_site_in_hse06_ev": [3.55, 3.27, 3.32, 3.49, 3.28, 2.76], "above_valence_edge_in_r2scan_ev": {"mean": 2.53, "standard_deviation": 0.23, "sites": 6}}, {"charges": "0/−1", "above_valence_edge_in_hse06_ev": {"mean": 4.96, "standard_deviation": 0.73, "sites": 6}, "below_conduction_edge_in_hse06_ev": {"mean": 0.51, "standard_deviation": 0.63, "sites": 6}, "above_valence_edge_by_site_in_hse06_ev": [6.18, 4.63, 5.3, 4.38, 5.05, 4.2], "above_valence_edge_in_r2scan_ev": {"mean": 4.09, "standard_deviation": 0.76, "sites": 6}, "notes_on_hse06": ["At 1 of the 6 sites it lies above the conduction edge, so charge −1 is at best metastable."]}], "vertical_levels": [{"from_charge": "+3", "to_charge": "+2", "above_valence_edge_in_hse06_ev": {"mean": 2.22, "standard_deviation": 0.31, "sites": 6}, "below_conduction_edge_in_hse06_ev": {"mean": 3.24, "standard_deviation": 0.31, "sites": 6}, "above_valence_edge_by_site_in_hse06_ev": [2.12, 2.3, 2.26, 2.75, 1.82, 2.08]}, {"from_charge": "+2", "to_charge": "+3", "above_valence_edge_in_hse06_ev": {"mean": -0.23, "standard_deviation": 0.29, "sites": 6}, "below_conduction_edge_in_hse06_ev": {"mean": 5.69, "standard_deviation": 0.35, "sites": 6}, "above_valence_edge_by_site_in_hse06_ev": [-0.33, -0.37, -0.35, 0.29, -0.54, -0.08], "notes_on_hse06": ["At 5 of the 6 sites it lies within the valence band."]}, {"from_charge": "+2", "to_charge": "+1", "above_valence_edge_in_hse06_ev": {"mean": 3.91, "standard_deviation": 0.26, "sites": 6}, "below_conduction_edge_in_hse06_ev": {"mean": 1.55, "standard_deviation": 0.28, "sites": 6}, "above_valence_edge_by_site_in_hse06_ev": [3.87, 3.99, 3.76, 4.37, 3.62, 3.87]}, {"from_charge": "+1", "to_charge": "+2", "above_valence_edge_in_hse06_ev": {"mean": 0.76, "standard_deviation": 0.53, "sites": 6}, "below_conduction_edge_in_hse06_ev": {"mean": 4.7, "standard_deviation": 0.45, "sites": 6}, "above_valence_edge_by_site_in_hse06_ev": [0.91, 0.68, 1.36, 1.31, 0.23, 0.1]}, {"from_charge": "+1", "to_charge": "0", "above_valence_edge_in_hse06_ev": {"mean": 4.89, "standard_deviation": 0.54, "sites": 6}, "below_conduction_edge_in_hse06_ev": {"mean": 0.57, "standard_deviation": 0.5, "sites": 6}, "above_valence_edge_by_site_in_hse06_ev": [4.83, 4.77, 5.36, 5.55, 4.81, 4.01], "notes_on_hse06": ["At 1 of the 6 sites it lies within the conduction band."]}, {"from_charge": "0", "to_charge": "+1", "above_valence_edge_in_hse06_ev": {"mean": 1.8, "standard_deviation": 0.29, "sites": 6}, "below_conduction_edge_in_hse06_ev": {"mean": 3.67, "standard_deviation": 0.18, "sites": 6}, "above_valence_edge_by_site_in_hse06_ev": [2.35, 1.83, 1.68, 1.75, 1.63, 1.54]}, {"from_charge": "0", "to_charge": "−1", "above_valence_edge_in_hse06_ev": {"mean": 6.26, "standard_deviation": 0.05, "sites": 2}, "below_conduction_edge_in_hse06_ev": {"mean": -0.77, "standard_deviation": 0.13, "sites": 2}, "above_valence_edge_by_site_in_hse06_ev": [null, 6.23, null, 6.29, null, null], "notes_on_hse06": ["At 4 of the 6 sites there is no value, as a carrier lay away from the defect, the orbital nearest the gap wasn't the defect's, the changed state wasn't found on it, or a calculation failed. The mean leaves such sites out.", "At 2 of the 6 sites it lies within the conduction band."]}, {"from_charge": "−1", "to_charge": "0", "above_valence_edge_in_hse06_ev": {"mean": 2.99, "standard_deviation": 0.55, "sites": 6}, "below_conduction_edge_in_hse06_ev": {"mean": 2.47, "standard_deviation": 0.47, "sites": 6}, "above_valence_edge_by_site_in_hse06_ev": [3.58, 2.94, 3.34, 2.62, 3.35, 2.13]}], "u_by_charge_in_hse06_ev": {"+2": {"mean": 1.42, "standard_deviation": 0.14, "sites": 6}, "+1": {"mean": 0.93, "standard_deviation": 0.39, "sites": 6}, "0": {"mean": 1.68, "standard_deviation": 0.6, "sites": 6}}, "states_in_hse06": [{"charge": "+3", "sites_where_it_is_the_lowest_of_the_charges_tried_somewhere_in_the_gap": 6, "sites_by_unpaired_electrons": {"0": 6}, "bonds_of_the_added_Mo": {"O": {"mean_number": 6.0, "mean_length_angstrom": 1.95}}, "formation_energy_in_r2scan_ev": {"mean": 0.57, "standard_deviation": 0.54, "sites": 6}}, {"charge": "+2", "sites_by_where_its_carriers_lie": {"on or beside the defect": 6}, "sites_where_it_is_the_lowest_of_the_charges_tried_somewhere_in_the_gap": 6, "sites_by_unpaired_electrons": {"1": 6}, "sites_by_element_with_most_spin": {"Mo": 6}, "spin_on_the_added_Mo_where_the_state_has_unpaired_electrons": {"mean": 0.78, "standard_deviation": 0.03, "sites": 6}, "bonds_of_the_added_Mo": {"O": {"mean_number": 5.8, "mean_length_angstrom": 1.99}}, "formation_energy_in_r2scan_ev": {"mean": 0.87, "standard_deviation": 0.38, "sites": 6}}, {"charge": "+1", "sites_by_where_its_carriers_lie": {"on or beside the defect": 6}, "sites_where_it_is_the_lowest_of_the_charges_tried_somewhere_in_the_gap": 6, "sites_by_unpaired_electrons": {"2": 6}, "sites_by_element_with_most_spin": {"Mo": 6}, "spin_on_the_added_Mo_where_the_state_has_unpaired_electrons": {"mean": 1.57, "standard_deviation": 0.05, "sites": 6}, "bonds_of_the_added_Mo": {"O": {"mean_number": 5.8, "mean_length_angstrom": 2.04}}, "formation_energy_in_r2scan_ev": {"mean": 2.52, "standard_deviation": 0.46, "sites": 6}}, {"charge": "0", "sites_by_where_its_carriers_lie": {"on or beside the defect": 6}, "sites_where_it_is_the_lowest_of_the_charges_tried_somewhere_in_the_gap": 6, "sites_by_unpaired_electrons": {"3": 6}, "sites_by_element_with_most_spin": {"Mo": 6}, "spin_on_the_added_Mo_where_the_state_has_unpaired_electrons": {"mean": 2.39, "standard_deviation": 0.05, "sites": 6}, "bonds_of_the_added_Mo": {"O": {"mean_number": 5.8, "mean_length_angstrom": 2.11}}, "formation_energy_in_r2scan_ev": {"mean": 5.05, "standard_deviation": 0.48, "sites": 6}}, {"charge": "−1", "sites_by_where_its_carriers_lie": {"on or beside the defect": 6}, "sites_where_it_is_the_lowest_of_the_charges_tried_somewhere_in_the_gap": 5, "sites_by_unpaired_electrons": {"4": 3, "2": 2, "0": 1}, "sites_by_element_with_most_spin": {"Mo": 5}, "spin_on_the_added_Mo_where_the_state_has_unpaired_electrons": {"mean": 2.55, "standard_deviation": 0.83, "sites": 5}, "bonds_of_the_added_Mo": {"O": {"mean_number": 5.0, "mean_length_angstrom": 2.13}, "Al": {"mean_number": 0.3, "mean_length_angstrom": 2.54}}, "formation_energy_in_r2scan_ev": {"mean": 9.14, "standard_deviation": 0.94, "sites": 6}}], "film": {"cells": 6, "atoms_in_a_cell": {"Al": 44, "O": 66}, "atoms_of_all_its_cells_by_number_of_bonds_in_r2scan": {"Al": {"4": 123, "5": 122, "6": 19}, "O": {"2": 13, "3": 342, "4": 41}}, "density_in_r2scan_rvv10_g_per_cm3": 3.18, "static_dielectric_constant_in_r2scan": 7.95, "electronic_dielectric_constant_in_r2scan": 2.79, "gap_in_hse06_ev": 5.46, "gap_in_r2scan_ev": 4.36, "cells_found_to_trap_one_hole_stably_with_nothing_added_in_hse06": "6 of 6", "level_of_that_hole_above_valence_edge_in_hse06_ev": {"mean": 0.62, "standard_deviation": 0.25, "sites": 6}, "cells_found_to_trap_one_electron_stably_with_nothing_added_in_hse06": "0 of 6"}, "run_times": ["a batch of r²SCAN relaxations in our DFT code, 151 runs (110 atoms): 11 to 647 s each on 16 vCPUs (AMD EPYC, Intel Xeon).", "a batch of r²SCAN single points in our DFT code, 6 runs (110 atoms): 9 to 12 s each on 16 vCPUs (AMD EPYC).", "a batch of HSE06 relaxations in our DFT code, 46 runs (110 atoms): 35 to 528 s each on 16 vCPUs (AMD EPYC).", "a batch of HSE06 single points in our DFT code, 12 runs (110 atoms): 19 to 1,042 s each on 16 vCPUs (AMD EPYC)."]}